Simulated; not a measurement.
{"formula": "Tl2WBr4Cl2", "space_group": "C2/m", "property": "magnetic ground state among collinear orders", "method": {"name": "r²SCAN+U+rVV10 (U = 3 eV on W)", "program": "dft", "known_error": "On oxides and halides with a U in our tests, it told rightly whether a magnet has a net moment or is an antiferromagnet in 158 of 184, missed measured ordered moments by 0.3 μB on average, and gave an order to 10 of 11 that really have none. Its competing phases and elements may have used any of our builds. Put on one zero, their energies agreed within 0.13 meV per atom in nine of ten, but about one magnetic run in fifty ended in another state."}, "notes": ["The moments are spins alone, and a site's is that within a sphere whose radius is about 0.4 of its atom's shortest bond. That holds only a third to three quarters of a 4d or 5d ion's spin.", "The values with spin–orbit coupling rest on a further run, with no atom moved and the spins started along c. All the others leave it out.", "The magnetic orders were compared without spin–orbit coupling, which is strong on W, and can change which is lowest.", "With a U, an order of the d orbitals can distort a crystal far more than it really does."], "caution": "Some of these results are doubtful; see the notes after them.", "values": {"magnetic_order": "antiferromagnetic", "kind_of_order_is_decided_in_this_method": true, "net_moment_μB_per_formula_unit": 0.0, "site_moments_μB": {"W": [1.25, -1.25]}, "with_spin_orbit": {"sizes_of_spin_moments_μB": {"W": 1.23}}, "without_it_on_the_same_k_points": {"sizes_of_spin_moments_μB": {"W": 1.25}}, "list_of_orders_from_another_structure_or_filling": [{"order": "the ground state's order (spins opposed in half of the W–W pairs at 7.02 Å and half at 7.09 Å)", "energy_meV_per_magnetic_atom": -3.9}, {"order": "spins opposed in none of the W–W pairs at 7.02 Å and all at 7.09 Å", "energy_meV_per_magnetic_atom": -2.4}, {"order": "spins opposed in all of the W–W pairs at 7.02 Å and all at 7.09 Å", "energy_meV_per_magnetic_atom": -2.2}, {"order": "spins opposed in all of the W–W pairs at 7.02 Å and none at 7.09 Å", "energy_meV_per_magnetic_atom": -1.0}, {"order": "parallel spins", "energy_meV_per_magnetic_atom": 0}]}, "structure": {"cell": {"a": 10.077, "b": 10.883, "c": 6.912, "beta": 136.54}, "sites": [["Tl", "4h", 0, 0.2631, 0.5], ["W", "2a", 0, 0, 0], ["Br", "4g", 0, 0.2382, 0], ["Br", "4i", 0.2021, 0, 0.9082], ["Cl", "4i", 0.2859, 0, 0.4904]], "relaxed_in": "r²SCAN+U+rVV10 (U = 3 eV on W)", "starting_structure": "a calculated one from the Alexandria database"}, "ground_state": {"method": "r²SCAN+U+rVV10", "program": "dft", "energy_above_hull_meV_per_atom": 0}, "notes_on_the_results": {"notes": ["By their coarse meshes of k-points, the list's energies can be several meV off.", "The runs in the list of orders had another structure, spin state or filling of the orbitals than the ground state, so their energies don't measure the coupling of its spins.", "Spins are parallel out to 6.94 Å, and opposed in all of the W–W pairs at 7.23 Å and in all at 7.42 Å. The spins form alternating (010) layers, 5.4 Å apart. With its spins parallel, the net moment is 2.00 μB per formula unit, which counts the spin outside the spheres too.", "This is the lowest state found from six collinear starts. The list's distances and energies, per W, are from rougher runs with fewer k-points, on the structure to which parallel spins first relaxed. With the two compared states relaxed and with the full k-points, this state lies 4.2 meV per W below parallel spins. The list leaves out the state without moments, which lies at +1078.", "Parallel spins gain 34 meV per W by a distortion that changes the crystal's symmetry, to which an opposed order led, and the comparison allows for that.", "The electrons with a U may settle in several states, and this is the lowest that a search found in this cell. The orbitals with a U have less symmetry than the starting structure, and the atoms were free to follow.", "The gap in r²SCAN+U+rVV10 may be too narrow, but a U on Mo or W can also open a gap in a crystal that is really a metal."]}}